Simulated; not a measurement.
{"formula": "Tl2Ca4O6(CO3)", "space_group": "Imm2", "property": "refractive index and optical absorption", "method": {"name": "r²SCAN by independent particles, moved to HSE06's gap, without excitons, local fields, phonons or spin–orbit coupling", "program": "dft", "known_error": "In our tests on 54 crystals with direct gaps over 1.2 eV, it missed the refractive index measured below the gap by 3% on average, while Abbe numbers were about a quarter too high, and absorption near the edge was often only half the measured."}, "notes": ["If p, d or f levels of Tl form a band edge, spin–orbit coupling mixes them, which can brighten a weak or forbidden transition, though not one that parity forbids.", "The onsets share the error of HSE06's gap. In our tests on 150 semiconductors to which it gave 1 to 4 eV, HSE06 missed the measured gap by 0.3 eV on average, and was up to about 1 eV too narrow in ionic ones.", "The remaining notes are on the crystal's structure and ground state.", "The gap in r²SCAN is typically 20 to 30% too narrow, by our tests."], "caution": "Some of these results are doubtful; see the notes after them.", "structure": {"cell": {"a": 4.833, "b": 18.202, "c": 4.775}, "sites": [["Tl", "4d", 0, 0.2537, 0], ["Ca", "4d", 0, 0.1087, 0.487], ["Ca", "4d", 0, 0.3919, 0.5034], ["C", "2a", 0, 0, 1.0093], ["O", "2a", 0, 0, 0.7402], ["O", "4c", 0.2285, 0, 0.1462], ["O", "4d", 0, 0.1378, 0.9948], ["O", "4d", 0, 0.2502, 0.4997], ["O", "4d", 0, 0.3712, 0.0025]], "relaxed_in": "r²SCAN", "starting_structure": "a calculated one from the Materials Project"}, "values": {"refractive_index_at_long_wavelengths": 1.99, "electronic_permittivity": 3.98, "refractive_index_at_589_nm": 2.06, "refractive_index_at_589_nm_by_polarisation": {"along a": 2.04, "along b": 2.07, "along c": 2.06}, "birefringence_at_long_wavelengths": 0.031, "birefringence_at_589_nm": 0.031, "abbe_number": null, "onset_of_direct_absorption_at_1_per_μm_eV": 3.83, "onset_above_band_gap_eV": 1.3, "onset_of_direct_absorption_at_10_per_μm_eV": 4.13, "direct_absorption_at_589_nm_per_μm": 0, "efficiency_of_an_ideal_solar_cell_0.5_μm_thick_by_direct_absorption_percent": 0.1}, "ground_state": {"method": "r²SCAN", "program": "dft", "energy_above_hull_meV_per_atom": 6, "magnetic_order": "none"}, "notes_on_the_results": {"notes": ["Every transition is moved up by 1.02 eV, which makes the least direct gap 3.75 eV, as in HSE06. The band gap in HSE06 is 2.52 eV, and without phonons nothing is absorbed between the two.", "The transition across r²SCAN's least direct gap, at Γ, is weak: its Kane energy 2|p|²/m is 0.03 eV, as a mean over polarisations (0.08 along a, 0.00 along b and 0.00 along c). The first transition at that point whose mean Kane energy is 1 eV or more lies 0.06 eV higher.", "The polarisations' onsets lie close together: their spread, from where one reaches 1 per μm to where all do, is 0.05 eV.", "Up to 11 eV, the mean ε₂, smoothed by 0.1 eV, has 6 peaks, of which the lowest in energy and the most prominent are 3.6 at 4.4 eV, 3.4 at 5.7 eV, 3.5 at 6.4 eV and 4.8 at 9.3 eV.", "The mean index rises by 0.0516 from 656 to 486 nm, for an Abbe number of 20.5, which doesn't count, since with phonons the crystal would absorb some of that light across its indirect gap.", "Sunlight (AM1.5G) offers 5.9 mA/cm² above the band gap of 2.52 eV, of which a film 500 nm thick on a mirror, with no reflection at its front, absorbs 0.1 by direct transitions. With only the radiative loss of a perfect absorber with that gap, a film's efficiency would be 0.1%. With so indirect a gap a real film also absorbs with a phonon's help, as silicon does, and could be far more efficient."]}, "run_times": {"this_property": ["HSE06 single point with band energies (16 atoms, 64 k-points, bands at 3 k-points): 55 s on 16 vCPUs (Intel Xeon).", "r²SCAN single point with independent-particle optics (16 atoms, 72 k-points, 129 bands, k·p interpolation between the k-points): 90 s on 4 vCPUs (Intel Xeon).", "r²SCAN single point with independent-particle optics (16 atoms, 72 k-points, 1 k-point for the optics, 45 empty bands): 39 s on 4 vCPUs (Intel Xeon).", "Together these used 23 vCPU-minutes."]}}